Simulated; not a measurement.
{"conductor": "MoSi2 (C11b)", "boundary": "(305)[010] symmetric tilt boundary", "disorientation_deg": 69, "series": ["The resistance of grain boundaries in MoSi2 (C11b): symmetric tilt about [010]", "The resistance of the (305)[010] symmetric tilt boundary in C11b conductors"], "method": "Landauer transmission at zero bias between two semi-infinite perfect crystals, from plane-wave PAW DFT in our DFT code, in r²SCAN, PBEsol and LAK (the meta-GGA of Lebeda, Aschebrock and Kümmel), all on one structure. The junction's potential comes from a slab of 252 atoms, with about 25 Å or more of each crystal, k-points that span 57 Å or more, Fermi–Dirac occupations at 300 K and no search for lower electronic states. Each crystal's potential comes from a bulk run of its own. The plane waves fade out smoothly around 450 eV in r²SCAN, 300 eV in PBEsol and 570 eV in LAK. The conductance per area, G, is averaged over the electrons' energies at 300 K, with the atoms at rest, and is summed over 864 inequivalent k-points in r²SCAN, which the program refined. With G₁ and G₂ the perfect crystals' ballistic conductances, the specific resistance is 1/G − (1/G₁ + 1/G₂)/2, a formula that takes the arriving electrons' directions to be randomised. 1 fΩ m² is 10⁻¹⁵ Ω m². In r²SCAN, PBEsol and LAK we left out the program's second self-consistent run, at 300 K and on refined k-points.", "structure_found_by": "The clean boundary is flat, ordered and at 0 K. 4,241 trials on interatomic potentials, ranked by the learned potential PET-MAD, proposed its forms, at the crystal's own composition. r²SCAN relaxed the best in a periodic bicrystal, whose boundaries are about 13 Å apart, and this is the lowest that ended soundly, or the simplest that ties with it. It was then set between two perfect crystals at r²SCAN's lattice, which were held at the offset of that bicrystal's grains, and r²SCAN relaxed the 24 Å between them again, in a slab with about 7 Å or more of each.", "tests": "On 15 ordered grain boundaries in 11 conductors, 25 Å of each crystal in the slab changed the resistance by at most 0.5%. Relaxing a region about 10 Å thicker around each of those boundaries changed its resistance by at most 2%. As a second code, SIESTA with TBtrans repeated 200 of our smaller ordered boundaries in PBEsol, on the same structures and by the same formula. Of those, 95 had a guest, and 183 were drawn at random. It gave no result on 2 more. Our DFT code's whole resistance differed from SIESTA's by a median 1.3%, and by at most 20%.", "lab_check": "We found no usable measurement of the resistance of a boundary or fault in such a compound. On elemental metals' clean boundaries this method missed its lab check, as in earlier studies, since real polycrystals resisted up to several times as much.", "doubts": ["Some of these results are doubtful; see the notes after them."], "results": {"r²SCAN": {"specific_resistance_fOhm_m2": 12.3, "conductance_per_fOhm_m2": 0.05048, "perfect_crystal's_ballistic_conductance_per_fOhm_m2": 0.134, "percent_of_channels_reflected": 62.3, "program's_estimate_of_the_k_sum's_error_in_the_conductance_percent": 0.7}, "PBEsol": {"specific_resistance_fOhm_m2": 11.3, "conductance_per_fOhm_m2": 0.05571, "perfect_crystal's_ballistic_conductance_per_fOhm_m2": 0.149, "percent_of_channels_reflected": 62.7, "program's_estimate_of_the_k_sum's_error_in_the_conductance_percent": 0.8}, "LAK": {"specific_resistance_fOhm_m2": 14.0, "conductance_per_fOhm_m2": 0.04461, "perfect_crystal's_ballistic_conductance_per_fOhm_m2": 0.119, "percent_of_channels_reflected": 62.4, "program's_estimate_of_the_k_sum's_error_in_the_conductance_percent": 0.7}}, "range_across_methods_as_percent_of_their_mean": 21.8, "resistivity_that_one_such_boundary_across_a_line_every_10_nm_would_add_uOhm_cm": {"r²SCAN": 123, "PBEsol": 113, "LAK": 140}, "copper_calculated_likewise": {"boundary": "Σ5 (210)[001] symmetric tilt boundary", "specific_resistance_fOhm_m2": {"r²SCAN": 0.142, "PBEsol": 0.14, "LAK": 0.146}, "this_boundary's_over_that": {"r²SCAN": 87, "PBEsol": 81, "LAK": 96}}, "the_boundary": {"about": "In r²SCAN, for the clean boundary in the periodic bicrystal. A bond joins unlike atoms within 3.28 Å. An atom is disturbed if its neighbours lie, as a root mean square, over a tenth of the shortest bond from their places in either grain.", "lattice_constants_A": [3.202, 3.202, 7.818], "energy_J_m2": 2.059, "excess_volume_A3_per_A2": 0.24, "repeat's_area_A2": 45.5, "the_boundary's_plane_is": "no mirror or glide plane", "disturbed_atoms_per_nm2": 41.8, "net_bonds_missing_per_nm2": 17.6, "shortest_distances_A": {"bicrystal": {"Mo–Mo": 3.02, "Mo–Si": 2.44, "Si–Si": 2.24}, "bulk": {"Mo–Mo": 3.2, "Mo–Si": 2.6, "Si–Si": 2.58}}}, "its_electrons": {"method": "r²SCAN", "percent_reflected_at_0.15_eV_below_the_Fermi_level_at_it_and_0.15_eV_above": [62, 62, 63], "least_and_most_Bader_charge_e": {"between_the_crystals": {"Si": [-0.16, 0.04], "Mo": [0.11, 0.3]}, "in_the_lower_crystal": {"Si": -0.08, "Mo": 0.16}}}, "structure": {"repeat_in_the_plane_A": [[3.2018, 0.0, 0.0], [-1.6009, 14.1985, 0.0]], "lower_crystal": {"fills_the_heights_below_A": 0.475, "vectors_A": [[3.2018, 0.0, 0.0], [1.6009, 14.1985, 0.0], [1.6009, 4.1312, 0.8815]], "atoms_A": [["Mo", -0.8, 9.286, 6.204], ["Si", -0.8, 11.451, 7.682], ["Si", -0.8, 13.578, 9.134]]}, "atoms_between_A": [["Si", 2.401, 6.8, 0.623], ["Mo", -0.8, 12.894, 0.922], ["Si", 0.8, 4.799, 1.191], ["Si", 0.8, 10.933, 1.517], ["Mo", 2.401, 2.83, 1.795], ["Si", -0.8, 8.932, 2.084], ["Si", 0.8, 0.861, 2.39], ["Mo", 0.8, 6.969, 2.678], ["Si", 0.8, 13.057, 2.967], ["Si", 2.401, 5.003, 3.257], ["Mo", -0.8, 11.094, 3.575], ["Si", 0.8, 2.992, 3.825], ["Si", 0.8, 9.136, 4.172], ["Mo", 2.401, 1.019, 4.439], ["Si", -0.8, 7.138, 4.723], ["Si", -0.8, 13.253, 5.051], ["Mo", 0.8, 5.165, 5.302], ["Si", 0.8, 11.259, 5.635], ["Si", 2.401, 3.192, 5.864], ["Mo", -0.8, 9.303, 6.231], ["Si", 0.8, 1.179, 6.481], ["Si", 0.8, 7.345, 6.81], ["Mo", 0.8, 13.416, 7.114], ["Si", 2.401, 5.343, 7.32], ["Si", -0.8, 11.456, 7.734], ["Mo", 0.8, 3.343, 7.901], ["Si", 0.8, 9.466, 8.311], ["Si", 2.401, 1.377, 8.576], ["Mo", -0.8, 7.508, 8.847], ["Si", -0.8, 13.594, 9.169], ["Si", 0.8, 5.543, 9.372], ["Si", 2.401, 3.618, 9.786], ["Mo", 0.8, 11.628, 9.831], ["Si", -0.8, 9.591, 10.447], ["Mo", 0.8, 1.58, 10.617], ["Si", 0.8, 7.634, 10.985], ["Si", 0.8, 13.881, 11.166], ["Mo", 2.401, 5.703, 11.326], ["Si", -0.8, 11.627, 11.86], ["Si", 2.401, 3.257, 11.99], ["Mo", 0.8, 9.706, 12.533], ["Si", -0.8, 13.715, 13.081], ["Si", -0.8, 7.734, 13.109], ["Si", 0.8, 5.522, 13.181], ["Mo", 2.401, 1.394, 13.559], ["Si", 0.8, 3.282, 14.184], ["Mo", -0.8, 11.495, 14.365], ["Si", 0.8, 13.341, 14.986], ["Si", 2.401, 5.331, 14.987], ["Mo", 0.8, 7.236, 15.214], ["Si", -0.8, 9.27, 15.632], ["Si", 0.8, 1.146, 15.585], ["Mo", 2.401, 3.134, 16.192], ["Si", 0.8, 11.181, 16.339], ["Si", 0.8, 5.118, 16.868], ["Mo", -0.8, 13.196, 17.035], ["Si", -0.8, 7.152, 17.291], ["Si", 2.401, 0.939, 17.647], ["Mo", 0.8, 9.057, 17.865], ["Si", 0.8, 2.948, 18.246], ["Si", -0.8, 11.014, 18.45], ["Mo", 2.401, 4.926, 18.821], ["Si", 0.8, 13.0, 19.064], ["Si", 0.8, 6.913, 19.386], ["Mo", 0.8, 0.787, 19.681], ["Si", -0.8, 8.901, 19.915], ["Si", 2.401, 2.752, 20.295], ["Mo", 0.8, 10.853, 20.537], ["Si", 0.8, 4.769, 20.868], ["Si", -0.8, 12.812, 21.141], ["Mo", 2.401, 6.73, 21.428], ["Si", 2.401, 0.618, 21.728], ["Si", 0.8, 8.698, 22.022], ["Mo", 0.8, 2.592, 22.325], ["Si", -0.8, 10.689, 22.589], ["Si", 2.401, 4.56, 22.922], ["Mo", 0.8, 12.657, 23.191], ["Si", 0.8, 6.569, 23.482], ["Si", 0.8, 0.421, 23.798], ["Mo", -0.8, 8.527, 24.07], ["Si", 2.401, 2.424, 24.374], ["Si", 0.8, 10.496, 24.683]], "upper_crystal": {"fills_the_heights_above_A": 24.816, "vectors_A": [[-3.2018, 0.0, 0.0], [-1.6009, -14.1985, 0.0], [-1.6009, -4.1312, 0.8815]], "atoms_A": [["Mo", 2.401, 4.913, 18.788], ["Si", 2.401, 2.748, 20.266], ["Si", 2.401, 0.621, 21.718]]}}, "notes_on_the_results": {"doubts": ["Few or none of the search's random starts led straight to this form, so a lower one may well exist.", "In r²SCAN, PBEsol and LAK: a crystal has few channels. ", "In the transmission's longer slab r²SCAN leaves a force of 0.16 eV/Å on a relaxed atom."]}, "run_times": ["r²SCAN relaxation between two leads, in our DFT code (130 atoms): 22 s on one H200.", "r²SCAN transmission in our DFT code (252 atoms): 295 s on one H100.", "PBEsol transmission in our DFT code (252 atoms): 280 s on one H100.", "LAK transmission in our DFT code (252 atoms): 377 s on one H100."]}